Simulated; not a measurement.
{"formula": "Zn2Mo3O8", "space_group": "P6_3mc", "property": "an insulator's band gap by Slater's half-occupation idea, a semilocal stand-in for GW", "method": {"name": "the DFT-1/2 method, starting from the crystal as relaxed in r²SCAN+U (U = 2.7 eV on Mo)", "program": "VASP 6.6.1; Quantum ESPRESSO 7.5 for the free atoms' tabulated potentials", "run_in": "PBEsol-1/2", "in_general": "Ferreira, Marques and Teles's method (2008) adds to PBEsol the change in an atom's potential on losing half an electron, cut off to give the widest gap. It is self-consistent, without spin–orbit coupling. Against Tran and Blaha's measured gaps (2017), ours average 0.3 eV too wide for 32 semiconductors (at worst 1.0), and too narrow for five wide-gap oxides (0.5), seven wide-gap halides (1.0), and copper(I) oxide and halides (0.9). Quantum ESPRESSO's atomic code gives that change in the potential, and VASP the levels. Our own scripts trim the change, add it to the PAW data, choose the shells and radii, and find the band edges.", "caveats": ["Its base functional and its rule for d shells were kept here partly because the alternatives overshot measured gaps further, and this crystal may have been among those compared."]}, "notes": ["In plain PBEsol, the valence top's projection on the atoms' orbitals is 67% Mo d and 26% O p. Half an electron was taken from each of Mo 4d and O 2p."], "caution": "Some of these results are doubtful; see the notes after them.", "values": {"band_gap_in_PBEsol-1/2_in_eV": 1.85, "excess_of_the_least_direct_gap_over_the_band_gap_in_PBEsol-1/2_in_eV": 0.02}, "structure": {"cell": {"a": 5.773, "c": 9.91}, "sites": [["Zn", "2b", "1/3", "2/3", 0], ["Zn", "2b", "1/3", "2/3", 0.4318], ["Mo", "6c", 0.1454, 0.8546, 0.6982], ["O", "2a", 0, 0, 0.0554], ["O", "2b", "1/3", "2/3", 0.8039], ["O", "6c", 0.1669, 0.8331, 0.3146], ["O", "6c", 0.4882, 0.5118, 0.5831]], "relaxed_in": "r²SCAN+U (U = 2.7 eV on Mo)", "starting_structure": "a measured one from the Crystallography Open Database"}, "notes_on_the_results": {"notes": ["Band gap in PBEsol-1/2, by VASP, on the structure that r²SCAN+U gave: 1.85 eV, indirect, from a point near k = (0.25, 0.25, 0) to M. The least direct gap is 1.88 eV, at a point near k = (0.45, 0.1, 0). Here k is in the reciprocal axes of the conventional cell.", "The radii were scanned on a coarser k-mesh, where plain PBEsol gives a gap of 1.69 eV. Each shell was scanned with the other kept shells corrected. With Mo 4d's potential cut off at 1.83, 2.14 and 2.51 Å, the gap is 1.79, 1.87 and 1.79 eV, against 1.67 without it, so 2.14 Å was taken. With O 2p's potential cut off at 1.17, 1.37 and 1.60 Å, the gap is 1.86, 1.87 and 1.86 eV, against 1.83 without it, so 1.36 Å was taken, at the peak of a curve through those.", "With the correction, Zn 3d holds 12% of the top on that mesh, short of the quarter from which a shell is corrected. Correcting it too would give 2.01 eV there, in place of 1.86. That threshold is only a convention, and a like crystal may fall on its other side.", "With the correction, the projection is 60% Mo d, 24% O p and 12% Zn d at the valence top, and 68% Mo d and 30% O p at the conduction bottom. Both edges have much Mo d in them. The correction lowers all of a shell's orbitals alike, so the method is unreliable for such a gap.", "Band gap in r²SCAN+U itself, by our DFT code in the ground state: 2.40 eV, direct, at M."], "on_the_method": {"caveats": ["With the correction, the projection is 60% Mo d, 24% O p and 12% Zn d at the valence top, and 68% Mo d and 30% O p at the conduction bottom. Both edges have much Mo d in them. The correction lowers all of a shell's orbitals alike, so the method is unreliable for such a gap."]}}, "run_times": {"this_calculation": ["VASP, PBEsol-1/2 ground state and band-edge search, with the coarser runs that choose the correction (26 atoms, 48 k-points): 32 min on 16 vCPUs (AMD EPYC)."]}}